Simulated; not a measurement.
{"material": "β-Al₀.₅In₀.₂₅Ga₁.₂₅O₃/β-Al₀.₇₅In₀.₂₅GaO₃ on β-Ga₂O₃(001)", "family": "junctions of β-Ga₂O₃'s alloys", "design": {"substrate": "beta-Ga2O3", "face": "001", "first": "beta-Al0.5In0.25Ga1.25O3", "second": "beta-Al0.75In0.25GaO3"}, "junction": "β-Al₀.₅In₀.₂₅Ga₁.₂₅O₃/β-Al₀.₇₅In₀.₂₅GaO₃ on β-Ga₂O₃(001)", "structure": "β-gallia", "substrate": "β-Ga₂O₃", "face": "(001)", "method": {"program": "dft", "version": "0.2.0 for most permittivities and relaxations of superlattices", "settings": "PAW at 520 eV. Each layer is relaxed in r²SCAN as a strained bulk crystal. Its band edges are those of a dielectric-dependent hybrid, which is PBE0 with its share of exact exchange set once to the inverse of the layer's electronic permittivity in r²SCAN. r²SCAN adds the shifts from a finer k-mesh and from spin–orbit coupling. The potentials at the atoms of an r²SCAN superlattice line up the two layers, whose middles are held while the interfaces relax, and the barriers are the mean of its two interfaces'."}, "check_against_measurements": {"summary": "The barrier for electrons was compared with 10 measured junctions of β-(Al,Ga)₂O₃ on β-Ga₂O₃ (Bhuiyan et al., 2020, 2021 and 2023; Wakabayashi et al., 2018), each a valence offset from photoemission plus measured gaps, with up to 52% Al, which was rounded to eighths. Its mean error was 0.07 eV in a value and 0.12 eV in a change between two junctions, but nine of the ten come from one laboratory and are uncertain by 0.15 to 0.2 eV, and four are on (100), which isn't offered here since its calculated value depends by up to 0.2 eV on where the alloy's cell is cut. The barrier for holes, on which the type of alignment rests, failed its check, and the face's effect, alloys with In or more Al, other substrates and the gaps are unchecked.", "properties": {"barrier for electrons": {"bar": "met", "least_change_taken_as_resolved": "0.2 eV"}}, "failed": {"barrier for holes": "an error in a change of 0.133 eV, against a bar of 0.06 and 0.125 for predicting no change"}}, "warnings": "An alloy is one small ordered cell, the interfaces are undoped, and the atoms don't vibrate. Whether a layer could be grown, or would relax its strain, separate or take another structure, is untested.", "definitions": "The barrier for electrons is the second layer's conduction edge less the first's, and that for holes is the first's valence edge less the second's. Of the four methods, the last is the result, and the only one that the check against measurements speaks of. The substrate only sets the lattice in the plane. Strain is positive under tension, against a lattice that in an alloy is interpolated linearly between calculated ones.", "barriers_from_the_first_layer_into_the_second_eV": {"r²SCAN": {"electrons": 0.201, "holes": 0.047}, "HSE06": {"electrons": 0.192, "holes": 0.059}, "dielectric-dependent hybrid": {"electrons": 0.223, "holes": 0.114}, "that hybrid with spin–orbit coupling": {"electrons": 0.223, "holes": 0.114}}, "calculated_alignment": "straddling (type I)", "layers": [{"material": "β-Al₀.₅In₀.₂₅Ga₁.₂₅O₃", "is_an_ordered_model_of_an_alloy": true, "strains_along_the_cell_vectors_in_the_plane_percent": [-0.57, -0.49], "principal_strains_in_the_plane_percent": [-0.57, -0.49], "strain_along_the_growth_percent": 0.54, "mean_bonds_A": {"In–O": 2.132, "Al–O": 1.954, "Ga–O": 1.995, "Ga–O in tetrahedra": 1.845}, "electronic_permittivity_r2scan": 3.6, "share_of_exact_exchange": 0.278, "orbitals_of_the_edges_r2scan": {"valence": {"O 2p": 0.982, "Ga 3d": 0.009}, "conduction": {"O 2s": 0.294, "O 2p": 0.065, "In 5s": 0.137, "Al 3s": 0.076, "Ga 4s": 0.414, "Ga 4p": 0.009}}, "gap_eV": {"r²SCAN": 3.051, "HSE06": 4.152, "dielectric-dependent hybrid": 5.158, "that hybrid with spin–orbit coupling": 5.159}, "structure_before_relaxing_A": {"symbols": ["O", "O", "O", "O", "O", "O", "O", "O", "O", "O", "O", "O", "In", "Al", "Ga", "Al", "Ga", "Ga", "Ga", "Ga"], "cell": [[12.254, 0.0, 0.0], [0.0, 3.039, 0.0], [-1.350097, 0.0, 5.674144]], "positions": [[1.873399, 0.0, 0.624156], [8.000399, 1.5195, 0.624156], [5.731009, 0.0, 1.458255], [11.858009, 1.5195, 1.458255], [9.544065, 0.0, 2.479601], [3.417065, 1.5195, 2.479601], [1.359837, 0.0, 3.194543], [7.486837, 1.5195, 3.194543], [5.172894, 0.0, 4.215889], [-0.954106, 1.5195, 4.215889], [9.030503, 0.0, 5.049988], [2.903503, 1.5195, 5.049988], [7.663709, 0.0, 1.781681], [1.536709, 1.5195, 1.781681], [3.240193, 0.0, 3.892463], [9.367193, 1.5195, 3.892463], [10.87437, 0.0, 1.163199], [4.74737, 1.5195, 1.163199], [0.029533, 0.0, 4.510944], [6.156533, 1.5195, 4.510944]]}, "structure_after_relaxing_A": {"symbols": ["O", "O", "O", "O", "O", "O", "O", "O", "O", "O", "O", "O", "In", "Al", "Ga", "Al", "Ga", "Ga", "Ga", "Ga"], "cell": [[12.254, 0.0, 0.0], [0.0, 3.039, 0.0], [-1.357495, 0.0, 5.686723]], "positions": [[1.833737, -0.0, 0.675448], [8.086877, 1.5195, 0.486516], [5.567085, -0.0, 1.373187], [11.932303, 1.5195, 1.487294], [9.687094, 0.0, 2.614732], [3.297608, 1.5195, 2.429981], [1.309746, -0.0, 3.155807], [7.592457, 1.5195, 3.369727], [5.117476, -0.0, 4.146553], [-0.941034, 1.5195, 4.277917], [9.189158, 0.0, 5.091398], [2.829021, 1.5195, 4.983509], [7.647793, 0.0, 1.826284], [1.483876, 1.5195, 1.797271], [3.184284, -0.0, 3.826205], [9.480741, 1.5195, 3.991919], [10.934995, -0.0, 1.208879], [4.576566, 1.5195, 1.082319], [0.049668, -0.0, 4.56058], [6.105603, 1.5195, 4.481702]]}}, {"material": "β-Al₀.₇₅In₀.₂₅GaO₃", "is_an_ordered_model_of_an_alloy": true, "strains_along_the_cell_vectors_in_the_plane_percent": [-0.11, 0.07], "principal_strains_in_the_plane_percent": [-0.11, 0.07], "strain_along_the_growth_percent": 0.21, "mean_bonds_A": {"In–O": 2.134, "Al–O": 1.952, "Ga–O in tetrahedra": 1.848}, "electronic_permittivity_r2scan": 3.5, "share_of_exact_exchange": 0.286, "orbitals_of_the_edges_r2scan": {"valence": {"O 2p": 0.982, "Ga 3d": 0.009}, "conduction": {"O 2s": 0.293, "O 2p": 0.071, "In 5s": 0.152, "Al 3s": 0.125, "Ga 4s": 0.345, "Ga 4p": 0.008}}, "gap_eV": {"r²SCAN": 3.299, "HSE06": 4.403, "dielectric-dependent hybrid": 5.495, "that hybrid with spin–orbit coupling": 5.496}, "structure_before_relaxing_A": {"symbols": ["O", "O", "O", "O", "O", "O", "O", "O", "O", "O", "O", "O", "In", "Al", "Al", "Al", "Ga", "Ga", "Ga", "Ga"], "cell": [[12.254, 0.0, 0.0], [0.0, 3.039, 0.0], [-1.343293, 0.0, 5.632885]], "positions": [[1.874148, 0.0, 0.619617], [8.001148, 1.5195, 0.619617], [5.732758, 0.0, 1.447651], [11.859758, 1.5195, 1.447651], [9.547039, 0.0, 2.461571], [3.420039, 1.5195, 2.461571], [1.363668, 0.0, 3.171314], [7.490668, 1.5195, 3.171314], [5.177949, 0.0, 4.185233], [-0.949051, 1.5195, 4.185233], [9.036559, 0.0, 5.013267], [2.909559, 1.5195, 5.013267], [7.665846, 0.0, 1.768726], [1.538846, 1.5195, 1.768726], [3.244861, 0.0, 3.864159], [9.371861, 1.5195, 3.864159], [10.875765, 0.0, 1.154741], [4.748765, 1.5195, 1.154741], [0.034942, 0.0, 4.478143], [6.161942, 1.5195, 4.478143]]}, "structure_after_relaxing_A": {"symbols": ["O", "O", "O", "O", "O", "O", "O", "O", "O", "O", "O", "O", "In", "Al", "Al", "Al", "Ga", "Ga", "Ga", "Ga"], "cell": [[12.254, 0.0, 0.0], [0.0, 3.039, 0.0], [-1.369982, 0.0, 5.64398]], "positions": [[1.860634, -0.0, 0.684577], [8.053417, 1.5195, 0.452719], [5.545358, 0.0, 1.35863], [11.956589, 1.5195, 1.500526], [9.674796, -0.0, 2.593518], [3.307702, 1.5195, 2.451292], [1.361342, 0.0, 3.170781], [7.562105, 1.5195, 3.339282], [5.035509, 0.0, 4.094743], [-0.94252, 1.5195, 4.248225], [9.186538, 0.0, 5.064156], [2.862041, 1.5195, 4.898845], [7.629882, -0.0, 1.793248], [1.511179, 1.5195, 1.809428], [3.173272, 0.0, 3.794444], [9.465097, 1.5195, 3.966608], [10.953146, -0.0, 1.218955], [4.554467, 1.5195, 1.057027], [0.052986, -0.0, 4.530886], [6.03664, 1.5195, 4.411907]]}}], "superlattice": {"thicknesses_A": {"β-Al₀.₅In₀.₂₅Ga₁.₂₅O₃": 14.2, "β-Al₀.₇₅In₀.₂₅GaO₃": 14.1}, "atoms_held": [1, 4, 7, 10, 13, 16, 19, 21, 23, 25, 26, 28, 31, 34, 37, 39, 41, 44, 46, 48, 51, 53, 54, 56, 58, 60, 63, 66, 69, 72, 75, 78, 80, 82, 85, 88, 91, 93, 95, 98], "structure_before_relaxing_A": {"symbols": ["O", "O", "O", "O", "O", "O", "O", "O", "O", "O", "O", "O", "O", "O", "O", "O", "O", "O", "O", "O", "O", "O", "O", "O", "O", "O", "O", "O", "O", "O", "In", "In", "In", "Al", "Al", "Al", "Ga", "Ga", "Al", "Al", "Ga", "Ga", "Ga", "Ga", "Ga", "Ga", "Ga", "Ga", "Ga", "Ga", "O", "O", "O", "O", "O", "O", "O", "O", "O", "O", "O", "O", "O", "O", "O", "O", "O", "O", "O", "O", "O", "O", "O", "O", "O", "O", "O", "O", "O", "O", "In", "In", "Al", "Al", "Al", "Al", "Al", "Al", "Al", "Al", "Ga", "Ga", "Ga", "Ga", "Ga", "Ga", "Ga", "Ga", "Ga", "Ga"], "cell": [[12.254, 0.0, 0.0], [0.0, 3.039, 0.0], [5.435307, 0.0, 28.326758]], "positions": [[1.833737, 0.0, 0.675448], [12.730242, 0.0, 6.362171], [11.372747, 0.0, 12.048894], [8.086877, 1.5195, 0.486516], [6.729382, 1.5195, 6.173239], [5.371887, 1.5195, 11.859962], [5.567085, 0.0, 1.373187], [4.20959, 0.0, 7.05991], [2.852095, 0.0, 12.746633], [11.932303, 1.5195, 1.487294], [10.574808, 1.5195, 7.174017], [9.217313, 1.5195, 12.86074], [9.687094, 0.0, 2.614732], [8.329599, 0.0, 8.301455], [6.972104, 0.0, 13.988178], [3.297608, 1.5195, 2.429981], [1.940113, 1.5195, 8.116704], [12.836618, 1.5195, 13.803427], [1.309746, 0.0, 3.155807], [12.206251, 0.0, 8.84253], [7.592457, 1.5195, 3.369727], [6.234962, 1.5195, 9.05645], [5.117476, 0.0, 4.146553], [3.759981, 0.0, 9.833276], [11.312966, 1.5195, 4.277917], [9.955471, 1.5195, 9.96464], [9.189158, 0.0, 5.091398], [7.831663, 0.0, 10.778121], [2.829021, 1.5195, 4.983509], [13.725526, 1.5195, 10.670232], [7.647793, 0.0, 1.826284], [6.290298, 0.0, 7.513007], [4.932803, 0.0, 13.19973], [1.483876, 1.5195, 1.797271], [12.380381, 1.5195, 7.483994], [11.022886, 1.5195, 13.170717], [3.184284, 0.0, 3.826205], [1.826789, 0.0, 9.512928], [9.480741, 1.5195, 3.991919], [8.123246, 1.5195, 9.678642], [10.934995, 0.0, 1.208879], [9.5775, 0.0, 6.895602], [8.220005, 0.0, 12.582325], [4.576566, 1.5195, 1.082319], [3.219071, 1.5195, 6.769042], [14.115576, 1.5195, 12.455765], [12.303668, 0.0, 4.56058], [10.946173, 0.0, 10.247303], [6.105603, 1.5195, 4.481702], [4.748108, 1.5195, 10.168425], [10.035906, 0.0, 17.723375], [8.665923, 0.0, 23.367355], [3.974689, 1.5195, 17.491517], [14.858706, 1.5195, 23.135497], [13.72063, 0.0, 18.397428], [12.350648, 0.0, 24.041408], [7.87786, 1.5195, 18.539324], [6.507878, 1.5195, 24.183304], [5.596068, 0.0, 19.632316], [16.480086, 0.0, 25.276296], [11.482974, 1.5195, 19.49009], [10.112991, 1.5195, 25.13407], [10.906596, 0.0, 14.565599], [9.536613, 0.0, 20.209579], [8.166631, 0.0, 25.853559], [4.853358, 1.5195, 14.7341], [15.737376, 1.5195, 20.37808], [14.367394, 1.5195, 26.02206], [14.580762, 0.0, 15.489561], [13.21078, 0.0, 21.133541], [11.840798, 0.0, 26.777521], [8.602733, 1.5195, 15.643043], [7.232751, 1.5195, 21.287023], [5.862769, 1.5195, 26.931003], [6.477791, 0.0, 16.458974], [5.107809, 0.0, 22.102954], [15.991827, 0.0, 27.746934], [12.407294, 1.5195, 16.293663], [11.037312, 1.5195, 21.937643], [9.667331, 1.5195, 27.581623], [15.805154, 0.0, 18.832046], [14.435172, 0.0, 24.476026], [9.68645, 1.5195, 18.848226], [8.316468, 1.5195, 24.492206], [12.718526, 0.0, 15.189262], [11.348544, 0.0, 20.833242], [9.978561, 0.0, 26.477222], [6.756351, 1.5195, 15.361426], [5.386368, 1.5195, 21.005406], [16.270387, 1.5195, 26.649386], [6.874417, 0.0, 18.257753], [5.504435, 0.0, 23.901733], [12.729738, 1.5195, 18.095825], [11.359756, 1.5195, 23.739805], [9.59824, 0.0, 15.925704], [8.228257, 0.0, 21.569684], [6.858275, 0.0, 27.213664], [3.327894, 1.5195, 15.806725], [14.211912, 1.5195, 21.450705], [12.84193, 1.5195, 27.094685]]}, "structure_after_relaxing_A": {"symbols": ["O", "O", "O", "O", "O", "O", "O", "O", "O", "O", "O", "O", "O", "O", "O", "O", "O", "O", "O", "O", "O", "O", "O", "O", "O", "O", "O", "O", "O", "O", "In", "In", "In", "Al", "Al", "Al", "Ga", "Ga", "Al", "Al", "Ga", "Ga", "Ga", "Ga", "Ga", "Ga", "Ga", "Ga", "Ga", "Ga", "O", "O", "O", "O", "O", "O", "O", "O", "O", "O", "O", "O", "O", "O", "O", "O", "O", "O", "O", "O", "O", "O", "O", "O", "O", "O", "O", "O", "O", "O", "In", "In", "Al", "Al", "Al", "Al", "Al", "Al", "Al", "Al", "Ga", "Ga", "Ga", "Ga", "Ga", "Ga", "Ga", "Ga", "Ga", "Ga"], "cell": [[12.254, 0.0, 0.0], [0.0, 3.039, 0.0], [5.435307, 0.0, 28.326758]], "positions": [[1.84759, 0.0, 0.683156], [12.730242, 0.0, 6.362171], [11.381216, 0.0, 12.05484], [8.04821, 1.5195, 0.47214], [6.729382, 1.5195, 6.173239], [5.373246, 1.5195, 11.855753], [5.552667, -0.0, 1.380346], [4.20959, 0.0, 7.05991], [2.843386, -0.0, 12.735257], [11.941561, 1.5195, 1.493347], [10.574808, 1.5195, 7.174017], [9.230319, 1.5195, 12.875944], [9.681062, -0.0, 2.611485], [8.329599, 0.0, 8.301455], [6.965938, -0.0, 13.983603], [3.302857, 1.5195, 2.42812], [1.940113, 1.5195, 8.116704], [12.84116, 1.5195, 13.834795], [1.313306, 0.0, 3.159219], [12.206251, 0.0, 8.84253], [7.590248, 1.5195, 3.367493], [6.234962, 1.5195, 9.05645], [5.117357, 0.0, 4.155589], [3.759981, 0.0, 9.833276], [11.311502, 1.5195, 4.275367], [9.955471, 1.5195, 9.96464], [9.189158, 0.0, 5.091398], [7.837474, 0.0, 10.78262], [2.829021, 1.5195, 4.983509], [13.719052, 1.5195, 10.671112], [7.637083, -0.0, 1.817912], [6.290298, 0.0, 7.513007], [4.923182, -0.0, 13.190581], [1.492208, 1.5195, 1.80666], [12.380381, 1.5195, 7.483994], [11.041064, 1.5195, 13.180222], [3.19052, 0.0, 3.824475], [1.826789, 0.0, 9.512928], [9.475805, 1.5195, 3.989578], [8.123246, 1.5195, 9.678642], [10.942676, 0.0, 1.222241], [9.5775, 0.0, 6.895602], [8.227991, 0.0, 12.586185], [4.569948, 1.5195, 1.057639], [3.219071, 1.5195, 6.769042], [14.099581, 1.5195, 12.461007], [12.303668, 0.0, 4.56058], [10.948404, 0.0, 10.249328], [6.105603, 1.5195, 4.481702], [4.746728, 1.5195, 10.165635], [10.036303, -0.0, 17.720247], [8.665923, 0.0, 23.367355], [3.965372, 1.5195, 17.48817], [14.858706, 1.5195, 23.135497], [13.72063, 0.0, 18.397428], [12.350378, -0.0, 24.041332], [7.87786, 1.5195, 18.539324], [6.508462, 1.5195, 24.183373], [5.596068, 0.0, 19.632316], [16.477518, -0.0, 25.275417], [11.482974, 1.5195, 19.49009], [10.115703, 1.5195, 25.135797], [10.899188, -0.0, 14.553188], [9.536613, 0.0, 20.209579], [8.169316, 0.0, 25.857528], [4.847767, 1.5195, 14.733958], [15.737376, 1.5195, 20.37808], [14.36509, 1.5195, 26.025838], [14.573696, -0.0, 15.473873], [13.21078, 0.0, 21.133541], [11.847022, 0.0, 26.786067], [8.602978, 1.5195, 15.639421], [7.232751, 1.5195, 21.287023], [5.858347, 1.5195, 26.926449], [6.47888, -0.0, 16.456001], [5.107809, 0.0, 22.102954], [15.983225, -0.0, 27.747381], [12.405305, 1.5195, 16.289048], [11.037312, 1.5195, 21.937643], [9.679867, 1.5195, 27.584728], [15.805154, 0.0, 18.832046], [14.434225, 0.0, 24.477915], [9.68645, 1.5195, 18.848226], [8.317033, 1.5195, 24.495238], [12.706226, -0.0, 15.182815], [11.348544, 0.0, 20.833242], [9.983767, 0.0, 26.479984], [6.759202, 1.5195, 15.357475], [5.386368, 1.5195, 21.005406], [16.26663, 1.5195, 26.652198], [6.874769, -0.0, 18.256401], [5.504435, 0.0, 23.901733], [12.728345, 1.5195, 18.094424], [11.359756, 1.5195, 23.739805], [9.597051, -0.0, 15.921089], [8.228257, 0.0, 21.569684], [6.852567, -0.0, 27.212939], [3.319784, 1.5195, 15.804167], [14.211912, 1.5195, 21.450705], [12.847244, 1.5195, 27.108611]]}}, "run_times": ["r²SCAN relaxation of a strained layer in the DFT code, 2 runs (20 atoms): 32 to 33 s each on 16 vCPUs (AMD EPYC).", "r²SCAN bands and permittivity of a strained layer in the DFT code, 2 runs (20 atoms): 79 to 156 s each on 16 vCPUs (AMD EPYC).", "r²SCAN, HSE06, dielectric-dependent hybrid and spin–orbit levels of a strained layer in the DFT code, 2 runs (20 atoms): 87 s each on 16 vCPUs (AMD EPYC).", "r²SCAN relaxation of the superlattice (100 atoms): 88 s on 16 vCPUs (Intel Xeon)."]}